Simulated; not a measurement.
{"formula": "AgScPaS4", "space_group": "Imma", "property": "altermagnetism and spin splitting", "method": {"name": "r²SCAN", "program": "dft", "known_error": "Its classing of a given order agreed with a second analysis for all 137 antiferromagnets in our tests, so it is as sure as the calculated order and structure."}, "notes": ["These values belong to the calculated collinear order, which may well not be the real one, and another order would have others.", "The values leave out spin–orbit coupling.", "The remaining notes are on the crystal's structure and ground state.", "Few compounds of Pa have been made, so a missing competing phase is likelier than usual.", "A partly filled 5f shell has several states in r²SCAN, and a calculation can end in one that is up to 0.1 eV per atom above the lowest, with another gap and another ranking of the magnetic orders.", "The moments on protactinium are the spins alone, without the orbital moment, which opposes the spin and is usually as large or larger. The real moments on protactinium, and their order, may be quite different, or they may vanish.", "r²SCAN puts the filled 5f levels of protactinium too high and the empty ones too low, so the real gap may be much wider than r²SCAN's.", "The ground state's band edges weren't searched for again with spin–orbit coupling, so its gap with that may be too wide. The ground state's two gaps alone don't show whether spin–orbit coupling has inverted the bands.", "With spin–orbit coupling a gap in r²SCAN is usually too narrow, unless the bands are inverted, so it needn't be nearer the real one than the gap without.", "r²SCAN can choose the wrong magnetic order, or give one to a crystal that really has none."], "caution": "The crystal's structure or ground state is in some doubt; see the notes after the results.", "structure": {"cell": {"a": 7.572, "b": 8.148, "c": 10.929}, "sites": [["Ag", "4e", 0, 0.25, 0.6477], ["Sc", "4c", 0.25, 0.25, 0.25], ["Pa", "4a", 0, 0, 0], ["S", "8h", 0, 0.0309, 0.2481], ["S", "8i", 0.2419, 0.25, 0.0115]], "relaxed_in": "r²SCAN", "starting_structure": "a calculated one from the Alexandria database"}, "values": {"is_altermagnet": false, "largest_spin_moment_within_a_sphere_μB": 0.9, "best_other_order_less_best_altermagnet_meV_per_magnetic_atom": -2.1}, "ground_state": {"method": "r²SCAN", "program": "dft", "energy_above_hull_meV_per_atom": 37, "magnetic_order": "antiferromagnetic", "kind_of_order_is_decided_in_this_method": false}, "notes_on_the_results": {"notes": ["In the calculated order, spins are opposed in all of the Pa–Pa pairs at 4.07 Å. The real crystal's pattern can be another.", "It isn't an altermagnet, since a translation takes one spin's atoms to the other's, which makes the two spins' bands the same at every k-point. Of the orders that were searched, the best altermagnet lies 2.1 meV per Pa higher. That compares the best order of each sort on the structure and k-points of the search's rougher runs, and so leaves out what each gains by relaxing.", "The remaining notes are on the crystal's structure and ground state.", "The magnetic order is undecided, since the lowest states are too close to rank with confidence."]}}